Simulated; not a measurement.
{"formula": "Y4ScRh5", "space_group": "P4/mmm", "property": "surface energy and work function", "of": {"face": "(1 0 0)", "terminations": ["Rh (out of 5 Rh), with Y4Sc at 1.68 Å beneath it as cut", "4 Rh (out of 5 Rh), with Y4Sc at 1.68 Å beneath it as cut"]}, "method": {"name": "r²SCAN on a slab", "program": "dft", "known_error": "In our r²SCAN tests, work functions were 0.2 eV too low on average and up to 0.7 (37 faces of 16 crystals), and five elements' mean surface energies within 21% of measurement; compounds' are untested."}, "notes": ["The surface stress is rough: in our test on one face of a metal, it went from 0.8 to 1.9 N/m with the mesh and the thickness.", "The cut shares one plane's atoms unevenly between the two sides, and a face that ends in a whole plane can have very different values.", "The slab's two sides differ, so its energy and stress are their means, and any pair of numbers is in the order of the terminations.", "The slab is bare and stoichiometric. A learned potential (PET-OMat) chose its cut and starting positions, from which r²SCAN relaxed it, with its middle held. A reconstruction may have been missed, and no other thickness was tried."], "structure": {"cell": {"a": 3.359, "c": 17.05}, "sites": [["Y", "2g", 0, 0, 0.194], ["Y", "2g", 0, 0, 0.3979], ["Sc", "1a", 0, 0, 0], ["Rh", "1d", 0.5, 0.5, 0.5], ["Rh", "2h", 0.5, 0.5, 0.0897], ["Rh", "2h", 0.5, 0.5, 0.2955]], "relaxed_in": "r²SCAN", "starting_structure": "a calculated one from the Alexandria database", "slab": {"atoms": 40, "thickness_A": 13.4, "surface_cell": {"a": 3.36, "b": 17.05, "gamma": 90.0}}}, "values": {"mean_surface_energy_J_per_m2": 1.87, "work_function_eV": [3.48, 3.86], "mean_tensile_surface_stress_averaged_over_directions_N_per_m": -0.8, "outer_atoms_move_out_from_slab_middle_A": [{"Rh": -0.34}, {"Rh": {"least": -0.55, "greatest": -0.4}}]}, "ground_state": {"method": "r²SCAN", "program": "dft", "energy_above_hull_meV_per_atom": 18, "magnetic_order": "none"}, "notes_on_the_results": {"notes": ["The cut breaks 27.9 Y–Rh (2.94 to 2.97 Å), 8.7 Rh–Rh (3.36 Å), 7.0 Sc–Rh (2.83 Å), 7.0 Y–Y (3.36 Å) and 1.7 Sc–Sc (3.36 Å) bonds per nm², for the two new faces together.", "Another cut of this face gives 2.01 J/m², as the mean of its two sides."]}, "run_times": {"this_property": ["The learned potential PET-OMat, first guess at the structure, which DFT may not use (10 atoms): 6 s on 4 vCPUs (AMD EPYC).", "The learned potential PET-OMat, screening and relaxations of candidate slabs, 3 runs (at most 112 atoms): from 27 s (1 face) to 2.6 min (15 faces) on 16 vCPUs, summing to 3.7 min.", "r²SCAN relaxation in a fixed cell, 7 runs (cell with vacuum): from 19 s (10 atoms, 121 k-points, 4 steps) to 2.9 min (40 atoms, 33 k-points, 5 steps) on 16 vCPUs (Intel Xeon), summing to 10 min.", "r²SCAN single point, 10 runs: from 15 s (10 atoms, 1,156 k-points) to 3.0 min (50 atoms, 48 k-points, cell with vacuum) on 16 vCPUs (Intel Xeon), summing to 12 min.", "r²SCAN single point (10 atoms, 289 k-points, cell with vacuum): 79 s on 4 vCPUs (Intel Xeon).", "Together these used 6.9 vCPU-hours.", "These runs were for 7 cuts of its faces together."]}}